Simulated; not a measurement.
{"formula": "Ti3GaC", "space_group": "C2/m", "property": "electric field gradients and quadrupole couplings", "method": {"name": "r²SCAN", "program": "dft", "known_error": "In our tests on 74 crystals, 83 quadrupole couplings of various elements lay typically 10% from the measured ones, and within 25% four times in five, though small ones can be far off."}, "notes": ["The gradients are for atoms at rest. Vzz is the tensor's principal value of largest size. A coupling is the size of eQVzz/h, for the isotope's tabulated quadrupole moment Q (Stone, IAEA, INDC(NDS)-0833, 2021). A site's number counts its element's sites in the structure's order."], "caution": "Some of these results are doubtful; see the notes after them.", "values": {"sites": {"Ti1": {"Vzz_1e21_V_per_m2": 4.84, "asymmetry": 0.28, "isotope": "49Ti", "quadrupole_coupling_size_MHz": 28.9, "highest_NQR_line_MHz": 6.14}, "Ti2": {"Vzz_1e21_V_per_m2": 5.39, "asymmetry": 0.32, "isotope": "49Ti", "quadrupole_coupling_size_MHz": 32.2, "highest_NQR_line_MHz": 6.82}, "Ti3": {"Vzz_1e21_V_per_m2": -1.18, "asymmetry": 0.07, "isotope": "49Ti", "quadrupole_coupling_size_MHz": 7.06, "highest_NQR_line_MHz": 1.51}, "Ga": {"Vzz_1e21_V_per_m2": 7.85, "asymmetry": 0.56, "Vzz_axis": "along b", "isotope": "69Ga", "quadrupole_coupling_size_MHz": 32.5, "highest_NQR_line_MHz": 17.0}, "C": {"Vzz_1e21_V_per_m2": 0.27, "asymmetry": 0.43}}}, "structure": {"cell": {"a": 10.648, "b": 3.112, "c": 8.849, "beta": 104.41}, "sites": [["Ti", "4i", 0.1042, 0, 0.1673], ["Ti", "4i", 0.1864, 0, 0.612], ["Ti", "4i", 0.3513, 0, 0.0972], ["Ga", "4i", 0.464, 0, 0.6223], ["C", "4i", 0.269, 0, 0.8536]], "relaxed_in": "r²SCAN", "starting_structure": "a calculated one from the Alexandria database"}, "ground_state": {"method": "r²SCAN", "program": "dft", "energy_above_hull_meV_per_atom": 78, "magnetic_order": "none"}, "notes_on_the_results": {"notes": ["By Löwdin's projections, Ga's p orbital along the axis of Vzz holds 0.78 electrons, and the two across it 0.95 each on average. These counts move charge from anions to cations, so they compare only between sites with like neighbours, and to about 0.03 electron. In our tests an imbalance of under 0.2 electron followed the gradient poorly.", "At Ti1, Ti2, Ti3 and C, a coarser mesh of k-points may change the gradient by up to a quarter, or by 0.04 × 10²¹ V/m² where it is small.", "The remaining notes are on the crystal's structure and ground state.", "The crystal lies 78 meV per atom above another structure of this formula, one from OQMD in space group Cmcm."]}, "run_times": {"this_property": ["r²SCAN single point with electric field gradients, 2 runs (10 atoms): 15 s (1,440 k-points) and 31 s (3,200 k-points) on 16 vCPUs (Intel Xeon).", "r²SCAN single point (10 atoms, 750 k-points): 18 s on 16 vCPUs (Intel Xeon).", "Together these used 17 vCPU-minutes."]}}